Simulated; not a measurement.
{"formula": "SrMgAg", "space_group": "P-62m", "property": "orbital make-up of the electronic states", "method": {"name": "r²SCAN, with Löwdin's projections of the states", "program": "our DFT code", "known_error": "In our tests on 61 crystals, our DFT code and VASP agreed within 0.05 eV on a centre and 1 point on a share nine times in ten, but another choice of orbitals often changes a share by 10 to 60% of itself, and typically moves a centre by 0.1 eV, or by 0.3 for an early metal's d and 0.7 for a metal's p."}, "notes": ["Our DFT code projects the states on free atoms' orbitals, made orthogonal by Löwdin's method, and our own script averages over energy, so counts and shares are approximate.", "A shell's centre is the mean energy of the middle 80% of its filled states, over all its element's atoms, and its marks are the means around their 10% and 90% points. Its count includes its share of the bonds, so a formally empty shell has one too.", "Energies are from the Fermi level, and states are counted down to −12 eV. A shell may have gaps between its marks, so its centre is a mean and needn't be a level. Weight in a distant band can pull a mark far out, and the centre too.", "Densities of states are of both spins, and are converged to about 5%, except beside narrow peaks and in dips. Those at the Fermi level are averaged over about 0.1 eV, so beside a steep edge they take in its tail.", "The empty d shell of Sr is projected on for the shares, and not for the counts.", "The d shell of Sr is wide enough to take in part of the neighbours' states, so its weight at the Fermi level can be too high."], "caution": "Some of these results are doubtful; see the notes after them.", "structure": {"cell": {"a": 8.023, "c": 4.527}, "sites": [["Sr", "3f", 0.4136, 0, 0], ["Mg", "3g", 0.7667, 0, 0.5], ["Ag", "1a", 0, 0, 0], ["Ag", "2d", "1/3", "2/3", 0.5]], "relaxed_in": "r²SCAN", "starting_structure": "a calculated one from the Alexandria database"}, "values": {"filled_shells": {"Ag 4d": {"electrons_per_atom": 9.9, "centre_eV": -5.11, "lower_mark_eV": -5.3, "upper_mark_eV": -5.0}}, "states_at_the_fermi_level_per_eV_per_atom": 0.64, "mean_states_per_eV_per_atom_in_ranges_from_the_fermi_level": {"−1.5 to 0 eV": 0.41, "−0.3 to 0 eV": 0.52, "0 to 0.3 eV": 0.74, "0 to 1.5 eV": 0.62}, "shares_at_the_fermi_level_percent": {"Sr 4d": 47, "Ag 4d": 2, "the rest": 52}, "states_at_the_fermi_level_per_eV_per_atom_of_its_element": {"Sr 4d": 0.9, "Ag 4d": 0.032}}, "ground_state": {"method": "r²SCAN", "program": "our DFT code", "energy_above_hull_meV_per_atom": 10, "magnetic_order": "none"}, "notes_on_the_results": {"notes": ["Within 1.5 eV of the Fermi level the density of states, per eV and atom and averaged over about 0.1 eV, is highest (0.79) at +0.35 eV. It stays above half of that from −0.62 to +1.18 eV. Within 1.5 eV of the Fermi level it is lowest (0.24) at −0.95 eV.", "The rest of the states lies in shells that aren't named, such as most elements' outer s, or in no orbital, as between the atoms. At the Fermi level it is so large that the named shells are a poor description. Most metals' empty p shells aren't projected on, so their neighbours' counts and shares take in part of that weight.", "The remaining notes are on the crystal's structure and ground state.", "The crystal lies 10 meV per atom above another structure of this formula, one from OQMD in space group Pnma."]}, "run_times": {"this_property": ["Our DFT code, r²SCAN single point with density of states, 2 runs (9 atoms, 200 k-points, 1,500-point k-mesh for the density of states): 27 to 37 s each on 16 vCPUs (AMD EPYC).", "Of these, the runs added for the analysis of the shells (methods run: r²SCAN) used 9.9 vCPU-minutes.", "Of these, the runs added for the analysis of the Fermi level (methods run: r²SCAN) used 7.2 vCPU-minutes.", "A calculation may also rest on runs that weren't added for it."]}}